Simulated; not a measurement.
{"formula": "NaLi2LaP2", "space_group": "P-3m1", "property": "lattice thermal conductivity", "of": {"temperature_K": 300}, "method": {"name": "the phonons' Boltzmann equation with three-phonon, four-phonon and isotope scattering, and wave-like tunnelling between branches, on forces from r²SCAN", "program": "The DFT code, phono3py 4.13 and FourPhonon 1.3, with our own scripts for the force constants", "known_error": "In our test of r²SCAN near 300 K on 44 crystals that are bonded in three dimensions, it lay typically 13% above single crystals' measured values and 50% above polycrystals', and one in ten was off by a factor of 2."}, "notes": ["Na and Li are ordered here on sites with like surroundings, over which a real sample may mix them at random. The conductivity is the ordered model's. Scattering by disorder is left out, so the disordered alloy's may be several times lower, above all where it mixes unlike masses.", "The conductivity is a mean over directions, for the perfect lattice as it is at 0 K, whether or not that survives to this temperature.", "The force constants were fitted to the forces in 124 randomly displaced supercells, with Born charges found by perturbation theory with r²SCAN.", "The strongest bonds set the cubic forces' share, which says little of a loosely held atom.", "The carriers' medians are weighted by the heat that each mode carries, and that of the free path needn't be the product of the other two. These medians follow whichever modes still carry the heat, so more scattering can raise them.", "Branches are counted from the lowest at each wavevector.", "The phonons' mesh has 2,025 wavevectors, and a listed mode's share of the heat is that of all its equivalent wavevectors together. The modes nearest Γ also stand for the longer waves that the mesh misses, so their shares, and those of the lowest frequencies, depend on the mesh.", "Tunnelling between branches is in the conductivity, and is left out of the shares of the heat and of the medians.", "Wavevectors q are in the reciprocal axes of the conventional cell."], "structure": {"cell": {"a": 4.325, "c": 7.103}, "sites": [["Na", "1a", 0, 0, 0], ["Li", "2d", "1/3", "2/3", 0.1545], ["La", "1b", 0, 0, 0.5], ["P", "2d", "1/3", "2/3", 0.7521]], "relaxed_in": "r²SCAN", "starting_structure": "a calculated one from the Alexandria database"}, "values": {"conductivity_W_per_m_K": 2.9, "conductivity_by_axis_W_per_m_K": {"a": 3.4, "b": 3.4, "c": 1.8}, "isotopically_pure_conductivity_W_per_m_K": 2.9, "conductivity_in_100_nm_grains_W_per_m_K": 2.1, "conductivity_by_axis_within_one_100_nm_grain_W_per_m_K": {"a": 2.5, "b": 2.5, "c": 1.2}, "frequency_below_which_heat_is_carried_in_100_nm_grains_cm-1": {"50%": 68, "90%": 208}, "percent_of_heat_by_the_lowest_three_branches_in_100_nm_grains": 74, "lattice_thermal_diffusivity_mm2_per_s": 1.5, "isochoric_heat_capacity_MJ_per_m3_K": 1.92, "heat_carriers": {"median_free_path_nm": 30, "median_speed_km_per_s": 2.9, "median_lifetime_ps": 9.4, "percent_of_heat_capacity_that_carries_half_the_heat": 0.72}, "frequency_below_which_heat_is_carried_cm-1": {"50%": 57, "90%": 195}, "percent_of_heat_by_frequency_cm-1": {"0 to 25": 7, "25 to 50": 38, "50 to 75": 23, "75 to 100": 11, "100 to 125": 3, "125 to 150": 4, "150 to 175": 1, "175 to 200": 4, "200 to 225": 5, "over 225": 4}, "percent_of_heat_by_branch": {"1": 29, "2": 25, "3": 28, "4": 2, "5": 3, "6": 1, "7 to 18": 13}, "modes_that_carry_the_most_heat": [{"branch": 3, "at": "q = (1/15, 0, 0)", "equivalent_wavevectors": 6, "frequency_cm-1": 35, "speed_km_per_s": 5.7, "lifetime_ps": 36, "percent_of_heat": 8.5}, {"branch": 1, "at": "q = (1/15, 0, 0)", "equivalent_wavevectors": 6, "frequency_cm-1": 21, "speed_km_per_s": 3.6, "lifetime_ps": 34, "percent_of_heat": 3.1}, {"branch": 3, "at": "q = (0, 0, 1/9)", "equivalent_wavevectors": 2, "frequency_cm-1": 26, "speed_km_per_s": 4.9, "lifetime_ps": 46, "percent_of_heat": 2.5}, {"branch": 2, "at": "q = (1/15, 0, 0)", "equivalent_wavevectors": 6, "frequency_cm-1": 22, "speed_km_per_s": 3.7, "lifetime_ps": 24, "percent_of_heat": 2.3}, {"branch": 1, "at": "q = (0, 1/15, 1/9)", "equivalent_wavevectors": 6, "frequency_cm-1": 25, "speed_km_per_s": 3.1, "lifetime_ps": 39, "percent_of_heat": 2.3}, {"branch": 1, "at": "q = (1/15, 0, 1/9)", "equivalent_wavevectors": 6, "frequency_cm-1": 27, "speed_km_per_s": 3.4, "lifetime_ps": 32, "percent_of_heat": 2.2}, {"branch": 3, "at": "q = (1/15, 0, 1/9)", "equivalent_wavevectors": 6, "frequency_cm-1": 42, "speed_km_per_s": 5.0, "lifetime_ps": 14, "percent_of_heat": 2.2}, {"branch": 3, "at": "q = (0, 1/15, 1/9)", "equivalent_wavevectors": 6, "frequency_cm-1": 46, "speed_km_per_s": 5.3, "lifetime_ps": 12, "percent_of_heat": 2.0}], "heat_capacity_weighted_anharmonic_linewidth_percent_of_frequency": 2.6, "cubic_forces_at_classical_thermal_displacements_percent_of_harmonic": 17, "four_phonon_percent_of_heat_carrying_phonons_scattering": 7, "tunnelling_percent_of_conductivity": 5}, "ground_state": {"method": "r²SCAN", "program": "dft", "energy_above_hull_meV_per_atom": 0, "magnetic_order": "none"}, "notes_on_the_results": {"notes": ["The conductivity would be 7% higher without four-phonon scattering, and 1% lower in the relaxation-time approximation.", "Our own correction for the longest sound waves, which phono3py's mesh samples poorly, gives 12% of the conductivity.", "The grains' walls are taken to scatter every phonon. The conductivity in grains includes 0.14 W/(m K) of tunnelling, which was calculated again with the walls' scattering added to the modes' widths. The values by axis within one grain include tunnelling.", "Tunnelling isn't calculated again for the mean values without four-phonon scattering and with one isotope of each element, but is held at 0.15 W/(m K).", "By the fitted force constants, the lowest optical mode at Γ is 109 cm⁻¹, moving the atoms mostly perpendicular to c, with 40% of its kinetic energy on La, 28% on Na and 25% on P; and the lowest mode of the waves that double the cell, at A, is 58 cm⁻¹, moving the atoms mostly perpendicular to c, with 92% of its kinetic energy on La. A mode can be low because its atoms are heavy, so these shares needn't show which atom is held most loosely.", "A separate calculation of its harmonic spectrum, by frozen waves, found no imaginary mode at its own wavevectors.", "The remaining notes are on the crystal's structure and ground state.", "At its size, the gap in r²SCAN is typically 20 to 40% too narrow, by our tests, and can be under half the real one."]}, "run_times": {"this_property": ["Drawing of randomly displaced supercells: 1 s on 4 vCPUs (AMD EPYC).", "r²SCAN single point, 122 runs: from 7 s (18 atoms, 16 k-points) to 29 s (30 atoms, 16 k-points) on 4 vCPUs (Intel Xeon), summing to 29 min.", "r²SCAN single point, 6 runs: from 6 s (30 atoms, 18 k-points) to 20 s (30 atoms, 48 k-points) on 16 vCPUs, summing to 65 s.", "r²SCAN DFPT permittivity and Born charges with their ground state (6 atoms, 243 k-points, further k-points of its own for the field's response): 8 s on 16 vCPUs (Intel Xeon).", "phono3py and FourPhonon, phonon Boltzmann transport with three-phonon scattering and randomly sampled four-phonon processes, after a fit of force constants to given forces (6 atoms, 2,025 three-phonon q-points): 1.9 min on 16 vCPUs (AMD EPYC).", "Together these used 2.8 vCPU-hours."]}}